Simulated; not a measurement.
{"formula": "Y2BiGaS6", "space_group": "P2_1/m", "property": "effective masses", "method": {"name": "r²SCAN+rVV10 without spin–orbit coupling or phonons, as the bare bands' conductivity masses, averaged over each edge's carriers at 300 K", "program": "The DFT code and BoltzTraP2 26.3.1", "known_error": "Without spin–orbit coupling, masses in compounds of Tl, Pb, Bi, Po or At can be far off, and in our tests on two lead chalcogenides were about four times the measured ones or more."}, "notes": ["The layers lie in the bc plane.", "By the lengths of its bonds it only just counts as layered, so the mass within its layers needn't be that of separate sheets.", "A carrier's mass is the harmonic mean over directions.", "The distance to the next band is the least at one k-point, among the states within 0.1 eV of the edge.", "Spin–orbit coupling on its heavy atoms can change the masses markedly.", "Coordinates of k are in the reciprocal axes of the conventional cell.", "The remaining notes are on the crystal's structure and ground state.", "Without spin–orbit coupling, the gap in r²SCAN+rVV10 of a compound of Pb, Bi or Po can be far wider than the real one, as it is in PbTe and Bi₂Te₃.", "With spin–orbit coupling a gap in r²SCAN+rVV10 is usually too narrow, so it needn't be nearer the real one than the gap without."], "structure": {"cell": {"a": 11.39, "b": 3.888, "c": 12.734, "beta": 116.54}, "sites": [["Y", "2e", 0.0591, 0.25, 0.1474], ["Y", "2e", 0.2571, 0.25, 0.7239], ["Bi", "2e", 0.4112, 0.25, 0.1111], ["Ga", "2e", 0.8224, 0.25, 0.5966], ["S", "2e", 0.0317, 0.25, 0.7572], ["S", "2e", 0.2723, 0.25, 0.3716], ["S", "2e", 0.499, 0.25, 0.7306], ["S", "2e", 0.6411, 0.25, 0.1032], ["S", "2e", 0.842, 0.25, 0.9369], ["S", "2e", 0.8453, 0.25, 0.4321]], "relaxed_in": "r²SCAN+rVV10", "starting_structure": "a calculated one from the Open Quantum Materials Database"}, "values": {"electron_mass_mₑ": 0.73, "electron_masses_by_direction_mₑ": {"along b": 0.28, "at 9° from c": 2.1, "at 9° from the normal to the bc plane": 8.5}, "electron_mass_within_layers_mₑ": 0.5, "electron_density_of_states_mass_mₑ": 1.3, "effective_density_of_conduction_states_at_300_K_per_cm3": 3.6e+19, "conduction_bottom_at": "zone-boundary point k = (0.5, 0, −0.5)", "distance_to_the_next_conduction_band_eV": 0.09, "hole_mass_mₑ": 1.9, "hole_masses_by_direction_mₑ": {"along b": 1.1, "at 10° from the normal to the ab plane": 2.0, "at 10° from a": 4.0}, "hole_mass_within_layers_mₑ": 1.6, "hole_density_of_states_mass_mₑ": 1.8, "effective_density_of_valence_states_at_300_K_per_cm3": 6.2e+19, "valence_top_at": "zone-boundary point k = (0.5, 0, 0)", "distance_to_the_next_valence_band_eV": 0.17}, "ground_state": {"method": "r²SCAN+rVV10", "program": "dft", "energy_above_hull_meV_per_atom": 44, "magnetic_order": "none"}, "run_times": {"this_property": ["r²SCAN+rVV10 single point with band energies, 6 runs (20 atoms, 18 k-points): from 15 s (bands at 53 k-points) to 31 s (bands at 320 k-points) on 16 vCPUs (AMD EPYC), summing to 2.5 min.", "BoltzTraP2, band interpolation and Boltzmann transport (20 atoms, 9 bands, 508 irreducible k-points): 14 s on 4 vCPUs (AMD EPYC).", "Together these used 40 vCPU-minutes."]}}